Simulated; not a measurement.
{"material": "amorphous Pr₀.₇Ba₀.₃O₀.₈₂N₀.₃₅ on GaN", "family": "amorphous insulators on GaN and silicon carbide", "design": {"channel": "GaN", "host": "Pr", "guest": "Ba", "share": 0.3, "nitrogen": 0.3}, "what": "one periodic stack of amorphous Pr₀.₇Ba₀.₃O₀.₈₂N₀.₃₅ and GaN(0001), with two interfaces", "formula": "Ba14Ga120Pr33H18N139O44", "method": "Quenched from the melt with the learned potential PET-MAD, and partly relaxed in r²SCAN (our DFT code) with the channel's inner planes held. The barriers use this stack's line-up, HSE06 edges for the channel, and dielectric-dependent PBE0 edges for the vibrating glass. The channel is two mirrored halves, whose backs are capped with hydrogen and face each other across a gap.", "check_against_measurements": {"summary": "Barriers for holes were compared with 18 photoemission values from three groups, mostly of simple oxides on GaN. A change of insulator within one group's values was 0.63 eV off, against 1.03 eV for predicting no change, but among the metal oxides alone it was hardly better than predicting no change. Barriers for electrons failed the same check (1.6 eV off, no better than no change), and oxynitrides, the interface's own dipole and the other properties are unchecked.", "properties": {"barrier for holes": {"bar": "missed, with an error in a change of 0.63 eV, where 0.5 was allowed and predicting no change gives 1.03", "least_change_taken_as_resolved": "0.65 eV"}}, "failed": {"barrier for electrons": "an error in a change of 1.63 eV, against a bar of 0.50 and 1.60 for predicting no change"}}, "known_limit": "Against 12 measured cases on GaN and SiC, ten of this method's conduction edges were within about 0.8 eV, as often high as low. MgO's was about 3 eV too low, and that of an oxide of Al and Ti 1.5 eV too high. So a change in the barrier for electrons between insulators was no better than predicting none. Where our DFT code holds a lanthanide's 4f shell in the core, it uses pslibrary's PAW files with an added f projector. That projector was set by agreement with VASP, so a repeat in VASP isn't wholly independent.", "caveats": ["The learned potential treated Pr as La. DFT has Pr with its 4f shell in the core, so the edges leave out any 4f levels.", "By our own rule, a cell is partly crystallised if its cations' strongest Bragg peak is over half a perfect crystal's. Glassy ones have 0.15 to 0.4 of it, and some lie between.", "The hybrid's gaps of these glasses can miss those of real films by about 2 eV either way. Silica's is 9.9 eV against a measured 8.9 (Afanas'ev and Stesmans, 2000), and MgO's barriers on GaN are 2.3 eV for holes and 0.1 for electrons, against a measured 1.2 and 2.8 (Supardan and colleagues, 2019)."], "quench_ps": 13.8, "partly_crystallised": false, "strongest_bragg_peak_of_the_cations": 0.277, "barriers_ev": {"electrons": 0.197, "holes": -0.853}, "r2scan_gap_at_one_k_point_ev": 0.02, "largest_force_left_ev_angstrom": 2.379, "structure_from_learned_potential": {"lattice_angstrom": [[9.567, 5.524, 0.0], [-9.567, 5.524, 0.0], [0.0, 0.0, 53.526]], "sites_fractional": [["Ga", 0.0045, 0.4927, 0.5286], ["Ga", 0.1557, 0.8256, 0.5283], ["Ga", 0.0001, 0.0048, 0.5244], ["Ga", 0.189, 0.3411, 0.5247], ["Ga", 0.3456, 0.678, 0.5281], ["Ga", 0.3307, 0.1628, 0.5118], ["Ga", 0.5191, 0.499, 0.5202], ["Ga", 0.6729, 0.8326, 0.5244], ["Ga", 0.5012, 0.0168, 0.5255], ["Ga", 0.666, 0.3513, 0.5207], ["Ga", 0.8149, 0.6449, 0.523], ["Ga", 0.8288, 0.1652, 0.527], ["N", 0.1702, 0.6659, 0.5153], ["N", 0.3251, 0.9917, 0.5123], ["N", 0.1653, 0.1665, 0.5109], ["N", 0.3499, 0.5107, 0.5132], ["N", 0.5084, 0.8477, 0.5144], ["N", 0.4957, 0.3281, 0.5076], ["N", 0.6703, 0.6728, 0.5092], ["N", 0.8341, 0.0033, 0.5128], ["N", 0.6689, 0.1791, 0.513], ["N", 0.847, 0.5005, 0.5109], ["N", 0.9897, 0.8271, 0.5146], ["N", 0.0093, 0.3293, 0.5147], ["Ga", 0.1665, 0.6655, 0.4775], ["Ga", 0.3324, 0.9935, 0.4746], ["Ga", 0.162, 0.1669, 0.4739], ["Ga", 0.3349, 0.5024, 0.476], ["Ga", 0.501, 0.8344, 0.4768], ["Ga", 0.5021, 0.3353, 0.4719], ["Ga", 0.6682, 0.6691, 0.4738], ["Ga", 0.8328, 0.0005, 0.4761], ["Ga", 0.6677, 0.1677, 0.476], ["Ga", 0.8372, 0.501, 0.4749], ["Ga", 0.9989, 0.8323, 0.4767], ["Ga", 0.0003, 0.3331, 0.4771], ["N", 0.0, 0.5, 0.4637], ["N", 0.1667, 0.8333, 0.4637], ["N", 0.0, 0.0, 0.4637], ["N", 0.1667, 0.3333, 0.4637], ["N", 0.3333, 0.6667, 0.4637], ["N", 0.3333, 0.1667, 0.4637], ["N", 0.5, 0.5, 0.4637], ["N", 0.6667, 0.8333, 0.4637], ["N", 0.5, 0.0, 0.4637], ["N", 0.6667, 0.3333, 0.4637], ["N", 0.8333, 0.6667, 0.4637], ["N", 0.8333, 0.1667, 0.4637], ["Ga", 0.0, 0.5, 0.4271], ["Ga", 0.1667, 0.8333, 0.4271], ["Ga", 0.0, 0.0, 0.4271], ["Ga", 0.1667, 0.3333, 0.4271], ["Ga", 0.3333, 0.6667, 0.4271], ["Ga", 0.3333, 0.1667, 0.4271], ["Ga", 0.5, 0.5, 0.4271], ["Ga", 0.6667, 0.8333, 0.4271], ["Ga", 0.5, 0.0, 0.4271], ["Ga", 0.6667, 0.3333, 0.4271], ["Ga", 0.8333, 0.6667, 0.4271], ["Ga", 0.8333, 0.1667, 0.4271], ["N", 0.1667, 0.6667, 0.4152], ["N", 0.3333, 1.0, 0.4152], ["N", 0.1667, 0.1667, 0.4152], ["N", 0.3333, 0.5, 0.4152], ["N", 0.5, 0.8333, 0.4152], ["N", 0.5, 0.3333, 0.4152], ["N", 0.6667, 0.6667, 0.4152], ["N", 0.8333, 1.0, 0.4152], ["N", 0.6667, 0.1667, 0.4152], ["N", 0.8333, 0.5, 0.4152], ["N", 0.0, 0.8333, 0.4152], ["N", 1.0, 0.3333, 0.4152], ["Ga", 0.1667, 0.6667, 0.3786], ["Ga", 0.3333, 1.0, 0.3786], ["Ga", 0.1667, 0.1667, 0.3786], ["Ga", 0.3333, 0.5, 0.3786], ["Ga", 0.5, 0.8333, 0.3786], ["Ga", 0.5, 0.3333, 0.3786], ["Ga", 0.6667, 0.6667, 0.3786], ["Ga", 0.8333, 1.0, 0.3786], ["Ga", 0.6667, 0.1667, 0.3786], ["Ga", 0.8333, 0.5, 0.3786], ["Ga", 0.0, 0.8333, 0.3786], ["Ga", 1.0, 0.3333, 0.3786], ["N", 0.0, 0.5, 0.3667], ["N", 0.1667, 0.8333, 0.3667], ["N", 0.0, 0.0, 0.3667], ["N", 0.1667, 0.3333, 0.3667], ["N", 0.3333, 0.6667, 0.3667], ["N", 0.3333, 0.1667, 0.3667], ["N", 0.5, 0.5, 0.3667], ["N", 0.6667, 0.8333, 0.3667], ["N", 0.5, 0.0, 0.3667], ["N", 0.6667, 0.3333, 0.3667], ["N", 0.8333, 0.6667, 0.3667], ["N", 0.8333, 0.1667, 0.3667], ["Ga", 0.0, 0.5, 0.3301], ["Ga", 0.1667, 0.8333, 0.3301], ["Ga", 0.0, 0.0, 0.3301], ["Ga", 0.1667, 0.3333, 0.3301], ["Ga", 0.3333, 0.6667, 0.3301], ["Ga", 0.3333, 0.1667, 0.3301], ["Ga", 0.5, 0.5, 0.3301], ["Ga", 0.6667, 0.8333, 0.3301], ["Ga", 0.5, 0.0, 0.3301], ["Ga", 0.6667, 0.3333, 0.3301], ["Ga", 0.8333, 0.6667, 0.3301], ["Ga", 0.8333, 0.1667, 0.3301], ["N", 0.1667, 0.6667, 0.3181], ["N", 0.3333, 1.0, 0.3181], ["N", 0.1667, 0.1667, 0.3181], ["N", 0.3333, 0.5, 0.3181], ["N", 0.5, 0.8333, 0.3181], ["N", 0.5, 0.3333, 0.3181], ["N", 0.6667, 0.6667, 0.3181], ["N", 0.8333, 1.0, 0.3181], ["N", 0.6667, 0.1667, 0.3181], ["N", 0.8333, 0.5, 0.3181], ["N", 0.0, 0.8333, 0.3181], ["N", 1.0, 0.3333, 0.3181], ["H", 0.3333, 1.0, 0.2991], ["H", 0.1667, 0.1667, 0.2991], ["H", 0.3333, 0.5, 0.2991], ["H", 0.5, 0.8333, 0.2991], ["H", 0.6667, 0.6667, 0.2991], ["H", 0.6667, 0.1667, 0.2991], ["H", 0.8333, 0.5, 0.2991], ["H", 0.0, 0.8333, 0.2991], ["H", 1.0, 0.3333, 0.2991], ["Ga", 0.0089, 0.5081, 0.996], ["Ga", 0.1677, 0.8484, 0.9977], ["Ga", 0.9932, 0.0076, 0.9982], ["Ga", 0.1874, 0.3272, 0.002], ["Ga", 0.3361, 0.6591, 0.9995], ["Ga", 0.3305, 0.1817, 0.0002], ["Ga", 0.4945, 0.4912, 0.0095], ["Ga", 0.6604, 0.8236, 0.0002], ["Ga", 0.4959, 0.9916, 0.9985], ["Ga", 0.6652, 0.3365, 0.997], ["Ga", 0.836, 0.665, 0.0067], ["Ga", 0.8375, 0.1711, 0.0062], ["N", 0.1716, 0.6763, 0.0094], ["N", 0.3373, 0.011, 0.0099], ["N", 0.1574, 0.154, 0.0144], ["N", 0.3329, 0.4997, 0.015], ["N", 0.4978, 0.8283, 0.012], ["N", 0.5047, 0.33, 0.0138], ["N", 0.6659, 0.6607, 0.0129], ["N", 0.825, 0.9961, 0.0122], ["N", 0.6657, 0.1679, 0.0096], ["N", 0.8373, 0.4967, 0.0104], ["N", 0.997, 0.8392, 0.0104], ["N", 0.0126, 0.338, 0.0088], ["Ga", 0.1677, 0.6687, 0.0473], ["Ga", 0.3338, 0.0013, 0.0478], ["Ga", 0.1656, 0.1645, 0.0499], ["Ga", 0.3313, 0.501, 0.051], ["Ga", 0.4992, 0.8327, 0.0486], ["Ga", 0.5004, 0.3298, 0.0502], ["Ga", 0.6672, 0.6682, 0.0507], ["Ga", 0.833, 0.9981, 0.0493], ["Ga", 0.664, 0.1661, 0.0486], ["Ga", 0.8338, 0.497, 0.0487], ["Ga", 0.0029, 0.8369, 0.0488], ["Ga", 0.0034, 0.3363, 0.0488], ["N", 0.0, 0.5, 0.0605], ["N", 0.1667, 0.8333, 0.0605], ["N", 0.0, 0.0, 0.0605], ["N", 0.1667, 0.3333, 0.0605], ["N", 0.3333, 0.6667, 0.0605], ["N", 0.3333, 0.1667, 0.0605], ["N", 0.5, 0.5, 0.0605], ["N", 0.6667, 0.8333, 0.0605], ["N", 0.5, 0.0, 0.0605], ["N", 0.6667, 0.3333, 0.0605], ["N", 0.8333, 0.6667, 0.0605], ["N", 0.8333, 0.1667, 0.0605], ["Ga", 0.0, 0.5, 0.097], ["Ga", 0.1667, 0.8333, 0.097], ["Ga", 0.0, 0.0, 0.097], ["Ga", 0.1667, 0.3333, 0.097], ["Ga", 0.3333, 0.6667, 0.097], ["Ga", 0.3333, 0.1667, 0.097], ["Ga", 0.5, 0.5, 0.097], ["Ga", 0.6667, 0.8333, 0.097], ["Ga", 0.5, 0.0, 0.097], ["Ga", 0.6667, 0.3333, 0.097], ["Ga", 0.8333, 0.6667, 0.097], ["Ga", 0.8333, 0.1667, 0.097], ["N", 0.1667, 0.6667, 0.109], ["N", 0.3333, 1.0, 0.109], ["N", 0.1667, 0.1667, 0.109], ["N", 0.3333, 0.5, 0.109], ["N", 0.5, 0.8333, 0.109], ["N", 0.5, 0.3333, 0.109], ["N", 0.6667, 0.6667, 0.109], ["N", 0.8333, 1.0, 0.109], ["N", 0.6667, 0.1667, 0.109], ["N", 0.8333, 0.5, 0.109], ["N", 0.0, 0.8333, 0.109], ["N", 1.0, 0.3333, 0.109], ["Ga", 0.1667, 0.6667, 0.1456], ["Ga", 0.3333, 1.0, 0.1456], ["Ga", 0.1667, 0.1667, 0.1456], ["Ga", 0.3333, 0.5, 0.1456], ["Ga", 0.5, 0.8333, 0.1456], ["Ga", 0.5, 0.3333, 0.1456], ["Ga", 0.6667, 0.6667, 0.1456], ["Ga", 0.8333, 1.0, 0.1456], ["Ga", 0.6667, 0.1667, 0.1456], ["Ga", 0.8333, 0.5, 0.1456], ["Ga", 0.0, 0.8333, 0.1456], ["Ga", 1.0, 0.3333, 0.1456], ["N", 0.0, 0.5, 0.1575], ["N", 0.1667, 0.8333, 0.1575], ["N", 0.0, 0.0, 0.1575], ["N", 0.1667, 0.3333, 0.1575], ["N", 0.3333, 0.6667, 0.1575], ["N", 0.3333, 0.1667, 0.1575], ["N", 0.5, 0.5, 0.1575], ["N", 0.6667, 0.8333, 0.1575], ["N", 0.5, 0.0, 0.1575], ["N", 0.6667, 0.3333, 0.1575], ["N", 0.8333, 0.6667, 0.1575], ["N", 0.8333, 0.1667, 0.1575], ["Ga", 0.0, 0.5, 0.1941], ["Ga", 0.1667, 0.8333, 0.1941], ["Ga", 0.0, 0.0, 0.1941], ["Ga", 0.1667, 0.3333, 0.1941], ["Ga", 0.3333, 0.6667, 0.1941], ["Ga", 0.3333, 0.1667, 0.1941], ["Ga", 0.5, 0.5, 0.1941], ["Ga", 0.6667, 0.8333, 0.1941], ["Ga", 0.5, 0.0, 0.1941], ["Ga", 0.6667, 0.3333, 0.1941], ["Ga", 0.8333, 0.6667, 0.1941], ["Ga", 0.8333, 0.1667, 0.1941], ["N", 0.1667, 0.6667, 0.206], ["N", 0.3333, 1.0, 0.206], ["N", 0.1667, 0.1667, 0.206], ["N", 0.3333, 0.5, 0.206], ["N", 0.5, 0.8333, 0.206], ["N", 0.5, 0.3333, 0.206], ["N", 0.6667, 0.6667, 0.206], ["N", 0.8333, 1.0, 0.206], ["N", 0.6667, 0.1667, 0.206], ["N", 0.8333, 0.5, 0.206], ["N", 0.0, 0.8333, 0.206], ["N", 1.0, 0.3333, 0.206], ["H", 0.3333, 1.0, 0.2251], ["H", 0.1667, 0.1667, 0.2251], ["H", 0.3333, 0.5, 0.2251], ["H", 0.5, 0.8333, 0.2251], ["H", 0.6667, 0.6667, 0.2251], ["H", 0.6667, 0.1667, 0.2251], ["H", 0.8333, 0.5, 0.2251], ["H", 0.0, 0.8333, 0.2251], ["H", 1.0, 0.3333, 0.2251], ["O", 0.4904, 0.9578, 0.9641], ["Pr", 0.0721, 0.4049, 0.762], ["Pr", 0.4763, 0.586, 0.7724], ["Ba", 0.4759, 0.5052, 0.6943], ["Pr", 0.1546, 0.4388, 0.6461], ["Pr", 0.0246, 0.2498, 0.577], ["O", 0.0158, 0.2418, 0.6209], ["N", 0.3788, 0.6929, 0.5634], ["Ba", 0.1233, 0.3518, 0.9456], ["Ba", 0.8086, 0.1937, 0.8147], ["Pr", 0.7389, 0.3262, 0.5739], ["O", 0.4207, 0.9391, 0.7227], ["O", 0.6658, 0.7922, 0.9667], ["O", 0.2389, 0.0971, 0.7161], ["N", 0.7955, 0.1453, 0.5625], ["Pr", 0.4567, 0.905, 0.7644], ["O", 0.6604, 0.5546, 0.9093], ["O", 0.2525, 0.3391, 0.558], ["N", 0.4231, 0.9005, 0.852], ["Pr", 0.5642, 0.7908, 0.8338], ["Pr", 0.4178, 0.068, 0.819], ["N", 0.3776, 0.0692, 0.9001], ["N", 0.2149, 0.6533, 0.6277], ["Ba", 0.6226, 0.4702, 0.8246], ["Ba", 0.9736, 0.9661, 0.8382], ["Ba", 0.0264, 0.7116, 0.6469], ["O", 0.5124, 0.7302, 0.6684], ["N", 0.0045, 0.3681, 0.9033], ["O", 0.8622, 0.9501, 0.6706], ["O", 0.5967, 0.8463, 0.7922], ["N", 0.6827, 0.143, 0.9208], ["N", 0.6267, 0.3412, 0.717], ["Pr", 0.2063, 0.3273, 0.8156], ["Pr", 0.7686, 0.7571, 0.8883], ["Ba", 0.3459, 0.2653, 0.8793], ["O", 0.3107, 0.347, 0.6544], ["Pr", 0.7045, 0.3256, 0.7581], ["N", 0.6518, 0.4858, 0.5474], ["Pr", 0.1315, 0.7472, 0.7354], ["Ba", 0.2135, 0.1069, 0.7633], ["O", 0.3318, 0.605, 0.9662], ["O", 0.5706, 0.0757, 0.6671], ["O", 0.7294, 0.7161, 0.8456], ["N", 0.1442, 0.8479, 0.5637], ["N", 0.053, 0.4145, 0.8044], ["Pr", 0.477, 0.5532, 0.5729], ["Pr", 0.4922, 0.1336, 0.9394], ["O", 0.8435, 0.2076, 0.7581], ["O", 0.9521, 0.5389, 0.7496], ["Pr", 0.7802, 0.6425, 0.7406], ["O", 0.6359, 0.3511, 0.9636], ["O", 0.6222, 0.231, 0.8423], ["O", 0.9908, 0.8702, 0.7441], ["Pr", 0.6025, 0.088, 0.8761], ["Pr", 0.0271, 0.9339, 0.6981], ["O", 0.4352, 0.5457, 0.8187], ["Pr", 0.7396, 0.0051, 0.9478], ["N", 0.6241, 0.9274, 0.6216], ["O", 0.2203, 0.7026, 0.9067], ["N", 0.9835, 0.4606, 0.5642], ["Pr", 0.7644, 0.1727, 0.6396], ["Pr", 0.1767, 0.6654, 0.5827], ["Pr", 0.1123, 0.0811, 0.6355], ["O", 0.1246, 0.2629, 0.8585], ["Ba", 0.1275, 0.6786, 0.8039], ["O", 0.3213, 0.1943, 0.83], ["O", 0.1678, 0.8823, 0.9633], ["O", 0.9338, 0.3821, 0.6623], ["Pr", 0.8107, 0.4618, 0.6881], ["Pr", 0.2852, 0.0894, 0.5694], ["Pr", 0.0712, 0.9844, 0.9318], ["O", 0.1552, 0.1901, 0.9143], ["O", 0.2662, 0.3694, 0.7698], ["O", 0.6874, 0.7962, 0.559], ["Ba", 0.8305, 0.9729, 0.7664], ["N", 0.9786, 0.6956, 0.6991], ["N", 0.9393, 0.8595, 0.617], ["O", 0.025, 0.5241, 0.9618], ["O", 0.8452, 0.9448, 0.9182], ["O", 0.1793, 0.9675, 0.6632], ["O", 0.6632, 0.5139, 0.6628], ["O", 0.3102, 0.3072, 0.9763], ["O", 0.2689, 0.9173, 0.7793], ["Pr", 0.2465, 0.7338, 0.9476], ["O", 0.0301, 0.0391, 0.5594], ["O", 0.3086, 0.168, 0.6081], ["N", 0.6518, 0.5097, 0.7751], ["O", 0.0125, 0.8652, 0.8884], ["Ba", 0.6454, 0.9118, 0.7023], ["O", 0.9848, 0.065, 0.9657], ["Pr", 0.9474, 0.1567, 0.8889], ["Pr", 0.2241, 0.8643, 0.8807], ["Ba", 0.1705, 0.515, 0.8716], ["Pr", 0.4256, 0.8474, 0.6462], ["O", 0.5633, 0.5626, 0.6111], ["Ba", 0.5495, 0.5425, 0.9503], ["Pr", 0.9091, 0.8137, 0.5761], ["O", 0.566, 0.1336, 0.7844], ["O", 0.2652, 0.6652, 0.7603], ["Pr", 0.5085, 0.3631, 0.632], ["O", 0.683, 0.2918, 0.615], ["O", 0.4924, 0.0714, 0.5593], ["N", 0.6165, 0.7139, 0.7349], ["Ba", 0.839, 0.4375, 0.9248], ["Pr", 0.5944, 0.933, 0.5777], ["N", 0.3102, 0.8128, 0.838], ["Pr", 0.4364, 0.1196, 0.6994], ["Pr", 0.7144, 0.7799, 0.6398], ["N", 0.7572, 0.0061, 0.8567], ["O", 0.0161, 0.0951, 0.7991]]}, "structure_after_r2scan": {"lattice_angstrom": [[9.567, 5.524, 0.0], [-9.567, 5.524, 0.0], [0.0, 0.0, 53.526]], "sites_fractional": [["Ga", 0.0008, 0.4894, 0.5289], ["Ga", 0.1536, 0.8231, 0.5282], ["Ga", 0.001, 0.0052, 0.5247], ["Ga", 0.1851, 0.3407, 0.525], ["Ga", 0.3433, 0.6773, 0.528], ["Ga", 0.3315, 0.1662, 0.5188], ["Ga", 0.5182, 0.4981, 0.5202], ["Ga", 0.6707, 0.8314, 0.5245], ["Ga", 0.4974, 0.0151, 0.526], ["Ga", 0.665, 0.3517, 0.5208], ["Ga", 0.8148, 0.6453, 0.5229], ["Ga", 0.8255, 0.1621, 0.5273], ["N", 0.1673, 0.6629, 0.5151], ["N", 0.3228, 0.9913, 0.5126], ["N", 0.1651, 0.1676, 0.5112], ["N", 0.3486, 0.5099, 0.5132], ["N", 0.5074, 0.8474, 0.5143], ["N", 0.4935, 0.3266, 0.5079], ["N", 0.6689, 0.6719, 0.5093], ["N", 0.8332, 0.0013, 0.513], ["N", 0.6663, 0.1777, 0.5132], ["N", 0.8458, 0.4998, 0.5109], ["N", 0.9891, 0.8272, 0.5143], ["N", 0.0056, 0.3273, 0.5146], ["Ga", 0.1661, 0.6655, 0.4777], ["Ga", 0.3318, 0.9966, 0.4757], ["Ga", 0.165, 0.1672, 0.4749], ["Ga", 0.3349, 0.5022, 0.4762], ["Ga", 0.5008, 0.835, 0.477], ["Ga", 0.4997, 0.3328, 0.4726], ["Ga", 0.6678, 0.6688, 0.474], ["Ga", 0.8332, 0.0005, 0.4764], ["Ga", 0.6671, 0.1675, 0.4763], ["Ga", 0.837, 0.5008, 0.475], ["Ga", 0.9989, 0.8325, 0.4768], ["Ga", 0.0002, 0.3326, 0.4774], ["N", 0.0, 0.5, 0.4637], ["N", 0.1667, 0.8333, 0.4637], ["N", 0.0, 0.0, 0.4637], ["N", 0.1667, 0.3333, 0.4637], ["N", 0.3333, 0.6667, 0.4637], ["N", 0.3333, 0.1667, 0.4637], ["N", 0.5, 0.5, 0.4637], ["N", 0.6667, 0.8333, 0.4637], ["N", 0.5, 0.0, 0.4637], ["N", 0.6667, 0.3333, 0.4637], ["N", 0.8333, 0.6667, 0.4637], ["N", 0.8333, 0.1667, 0.4637], ["Ga", 0.0, 0.5, 0.4271], ["Ga", 0.1667, 0.8333, 0.4271], ["Ga", 0.0, 0.0, 0.4271], ["Ga", 0.1667, 0.3333, 0.4271], ["Ga", 0.3333, 0.6667, 0.4271], ["Ga", 0.3333, 0.1667, 0.4271], ["Ga", 0.5, 0.5, 0.4271], ["Ga", 0.6667, 0.8333, 0.4271], ["Ga", 0.5, 0.0, 0.4271], ["Ga", 0.6667, 0.3333, 0.4271], ["Ga", 0.8333, 0.6667, 0.4271], ["Ga", 0.8333, 0.1667, 0.4271], ["N", 0.1667, 0.6667, 0.4152], ["N", 0.3333, 1.0, 0.4152], ["N", 0.1667, 0.1667, 0.4152], ["N", 0.3333, 0.5, 0.4152], ["N", 0.5, 0.8333, 0.4152], ["N", 0.5, 0.3333, 0.4152], ["N", 0.6667, 0.6667, 0.4152], ["N", 0.8333, 1.0, 0.4152], ["N", 0.6667, 0.1667, 0.4152], ["N", 0.8333, 0.5, 0.4152], ["N", 0.0, 0.8333, 0.4152], ["N", 1.0, 0.3333, 0.4152], ["Ga", 0.1667, 0.6667, 0.3786], ["Ga", 0.3333, 1.0, 0.3786], ["Ga", 0.1667, 0.1667, 0.3786], ["Ga", 0.3333, 0.5, 0.3786], ["Ga", 0.5, 0.8333, 0.3786], ["Ga", 0.5, 0.3333, 0.3786], ["Ga", 0.6667, 0.6667, 0.3786], ["Ga", 0.8333, 1.0, 0.3786], ["Ga", 0.6667, 0.1667, 0.3786], ["Ga", 0.8333, 0.5, 0.3786], ["Ga", 0.0, 0.8333, 0.3786], ["Ga", 1.0, 0.3333, 0.3786], ["N", 0.0, 0.5, 0.3667], ["N", 0.1667, 0.8333, 0.3667], ["N", 0.0, 0.0, 0.3667], ["N", 0.1667, 0.3333, 0.3667], ["N", 0.3333, 0.6667, 0.3667], ["N", 0.3333, 0.1667, 0.3667], ["N", 0.5, 0.5, 0.3667], ["N", 0.6667, 0.8333, 0.3667], ["N", 0.5, 0.0, 0.3667], ["N", 0.6667, 0.3333, 0.3667], ["N", 0.8333, 0.6667, 0.3667], ["N", 0.8333, 0.1667, 0.3667], ["Ga", 0.0, 0.5, 0.3301], ["Ga", 0.1667, 0.8333, 0.3301], ["Ga", 0.0, 0.0, 0.3301], ["Ga", 0.1667, 0.3333, 0.3301], ["Ga", 0.3333, 0.6667, 0.3301], ["Ga", 0.3333, 0.1667, 0.3301], ["Ga", 0.5, 0.5, 0.3301], ["Ga", 0.6667, 0.8333, 0.3301], ["Ga", 0.5, 0.0, 0.3301], ["Ga", 0.6667, 0.3333, 0.3301], ["Ga", 0.8333, 0.6667, 0.3301], ["Ga", 0.8333, 0.1667, 0.3301], ["N", 0.1667, 0.6667, 0.3181], ["N", 0.3333, 1.0, 0.3181], ["N", 0.1667, 0.1667, 0.3181], ["N", 0.3333, 0.5, 0.3181], ["N", 0.5, 0.8333, 0.3181], ["N", 0.5, 0.3333, 0.3181], ["N", 0.6667, 0.6667, 0.3181], ["N", 0.8333, 1.0, 0.3181], ["N", 0.6667, 0.1667, 0.3181], ["N", 0.8333, 0.5, 0.3181], ["N", 0.0, 0.8333, 0.3181], ["N", 1.0, 0.3333, 0.3181], ["H", 0.3333, 1.0, 0.2991], ["H", 0.1667, 0.1667, 0.2991], ["H", 0.3333, 0.5, 0.2991], ["H", 0.5, 0.8333, 0.2991], ["H", 0.6667, 0.6667, 0.2991], ["H", 0.6667, 0.1667, 0.2991], ["H", 0.8333, 0.5, 0.2991], ["H", 0.0, 0.8333, 0.2991], ["H", 1.0, 0.3333, 0.2991], ["Ga", 0.0091, 0.5073, 0.9961], ["Ga", 0.1644, 0.8458, 0.9976], ["Ga", 0.9911, 0.0063, 0.9975], ["Ga", 0.1789, 0.3324, 0.0044], ["Ga", 0.3361, 0.6603, 0.0001], ["Ga", 0.3324, 0.182, 0.0012], ["Ga", 0.4792, 0.477, 0.0039], ["Ga", 0.662, 0.8254, 0.9992], ["Ga", 0.4989, 0.9949, 0.9986], ["Ga", 0.6633, 0.3321, 0.9971], ["Ga", 0.8307, 0.6635, 0.0057], ["Ga", 0.8325, 0.174, 0.9931], ["N", 0.1716, 0.677, 0.0099], ["N", 0.3342, 0.0089, 0.01], ["N", 0.1588, 0.158, 0.0137], ["N", 0.3326, 0.5021, 0.0157], ["N", 0.4982, 0.8293, 0.0119], ["N", 0.5055, 0.3297, 0.0143], ["N", 0.6559, 0.6526, 0.0114], ["N", 0.8246, 0.9961, 0.011], ["N", 0.6635, 0.1673, 0.0103], ["N", 0.8365, 0.4972, 0.0102], ["N", 0.9946, 0.8369, 0.0109], ["N", 0.0086, 0.3391, 0.0097], ["Ga", 0.1671, 0.668, 0.0471], ["Ga", 0.3345, 0.0014, 0.0474], ["Ga", 0.1651, 0.1643, 0.0496], ["Ga", 0.3329, 0.5012, 0.0508], ["Ga", 0.5001, 0.8334, 0.0481], ["Ga", 0.5016, 0.3319, 0.0497], ["Ga", 0.6646, 0.6662, 0.049], ["Ga", 0.8324, 0.0011, 0.0471], ["Ga", 0.6668, 0.1664, 0.0469], ["Ga", 0.8335, 0.497, 0.048], ["Ga", 0.0013, 0.8362, 0.0483], ["Ga", 0.9987, 0.3328, 0.0472], ["N", 0.0, 0.5, 0.0605], ["N", 0.1667, 0.8333, 0.0605], ["N", 0.0, 0.0, 0.0605], ["N", 0.1667, 0.3333, 0.0605], ["N", 0.3333, 0.6667, 0.0605], ["N", 0.3333, 0.1667, 0.0605], ["N", 0.5, 0.5, 0.0605], ["N", 0.6667, 0.8333, 0.0605], ["N", 0.5, 0.0, 0.0605], ["N", 0.6667, 0.3333, 0.0605], ["N", 0.8333, 0.6667, 0.0605], ["N", 0.8333, 0.1667, 0.0605], ["Ga", 0.0, 0.5, 0.097], ["Ga", 0.1667, 0.8333, 0.097], ["Ga", 0.0, 0.0, 0.097], ["Ga", 0.1667, 0.3333, 0.097], ["Ga", 0.3333, 0.6667, 0.097], ["Ga", 0.3333, 0.1667, 0.097], ["Ga", 0.5, 0.5, 0.097], ["Ga", 0.6667, 0.8333, 0.097], ["Ga", 0.5, 0.0, 0.097], ["Ga", 0.6667, 0.3333, 0.097], ["Ga", 0.8333, 0.6667, 0.097], ["Ga", 0.8333, 0.1667, 0.097], ["N", 0.1667, 0.6667, 0.109], ["N", 0.3333, 1.0, 0.109], ["N", 0.1667, 0.1667, 0.109], ["N", 0.3333, 0.5, 0.109], ["N", 0.5, 0.8333, 0.109], ["N", 0.5, 0.3333, 0.109], ["N", 0.6667, 0.6667, 0.109], ["N", 0.8333, 1.0, 0.109], ["N", 0.6667, 0.1667, 0.109], ["N", 0.8333, 0.5, 0.109], ["N", 0.0, 0.8333, 0.109], ["N", 1.0, 0.3333, 0.109], ["Ga", 0.1667, 0.6667, 0.1456], ["Ga", 0.3333, 1.0, 0.1456], ["Ga", 0.1667, 0.1667, 0.1456], ["Ga", 0.3333, 0.5, 0.1456], ["Ga", 0.5, 0.8333, 0.1456], ["Ga", 0.5, 0.3333, 0.1456], ["Ga", 0.6667, 0.6667, 0.1456], ["Ga", 0.8333, 1.0, 0.1456], ["Ga", 0.6667, 0.1667, 0.1456], ["Ga", 0.8333, 0.5, 0.1456], ["Ga", 0.0, 0.8333, 0.1456], ["Ga", 1.0, 0.3333, 0.1456], ["N", 0.0, 0.5, 0.1575], ["N", 0.1667, 0.8333, 0.1575], ["N", 0.0, 0.0, 0.1575], ["N", 0.1667, 0.3333, 0.1575], ["N", 0.3333, 0.6667, 0.1575], ["N", 0.3333, 0.1667, 0.1575], ["N", 0.5, 0.5, 0.1575], ["N", 0.6667, 0.8333, 0.1575], ["N", 0.5, 0.0, 0.1575], ["N", 0.6667, 0.3333, 0.1575], ["N", 0.8333, 0.6667, 0.1575], ["N", 0.8333, 0.1667, 0.1575], ["Ga", 0.0, 0.5, 0.1941], ["Ga", 0.1667, 0.8333, 0.1941], ["Ga", 0.0, 0.0, 0.1941], ["Ga", 0.1667, 0.3333, 0.1941], ["Ga", 0.3333, 0.6667, 0.1941], ["Ga", 0.3333, 0.1667, 0.1941], ["Ga", 0.5, 0.5, 0.1941], ["Ga", 0.6667, 0.8333, 0.1941], ["Ga", 0.5, 0.0, 0.1941], ["Ga", 0.6667, 0.3333, 0.1941], ["Ga", 0.8333, 0.6667, 0.1941], ["Ga", 0.8333, 0.1667, 0.1941], ["N", 0.1667, 0.6667, 0.206], ["N", 0.3333, 1.0, 0.206], ["N", 0.1667, 0.1667, 0.206], ["N", 0.3333, 0.5, 0.206], ["N", 0.5, 0.8333, 0.206], ["N", 0.5, 0.3333, 0.206], ["N", 0.6667, 0.6667, 0.206], ["N", 0.8333, 1.0, 0.206], ["N", 0.6667, 0.1667, 0.206], ["N", 0.8333, 0.5, 0.206], ["N", 0.0, 0.8333, 0.206], ["N", 1.0, 0.3333, 0.206], ["H", 0.3333, 1.0, 0.2251], ["H", 0.1667, 0.1667, 0.2251], ["H", 0.3333, 0.5, 0.2251], ["H", 0.5, 0.8333, 0.2251], ["H", 0.6667, 0.6667, 0.2251], ["H", 0.6667, 0.1667, 0.2251], ["H", 0.8333, 0.5, 0.2251], ["H", 0.0, 0.8333, 0.2251], ["H", 1.0, 0.3333, 0.2251], ["O", 0.4815, 0.9515, 0.9643], ["Pr", 0.0765, 0.4294, 0.7653], ["Pr", 0.4798, 0.5838, 0.7726], ["Ba", 0.4694, 0.5057, 0.6962], ["Pr", 0.1306, 0.4231, 0.6469], ["Pr", 0.0153, 0.24, 0.578], ["O", 0.9932, 0.2334, 0.621], ["N", 0.3738, 0.6941, 0.5631], ["Ba", 0.118, 0.3467, 0.9467], ["Ba", 0.8192, 0.21, 0.8158], ["Pr", 0.7269, 0.3142, 0.5741], ["O", 0.4982, 0.9831, 0.7266], ["O", 0.6617, 0.7877, 0.9656], ["O", 0.235, 0.0363, 0.7194], ["N", 0.7873, 0.1359, 0.5623], ["Pr", 0.448, 0.8982, 0.7661], ["O", 0.6059, 0.5556, 0.9024], ["O", 0.2409, 0.3476, 0.5586], ["N", 0.4164, 0.8906, 0.8511], ["Pr", 0.5795, 0.7883, 0.8332], ["Pr", 0.4127, 0.0627, 0.8202], ["N", 0.3301, 0.05, 0.907], ["N", 0.2019, 0.6412, 0.6277], ["Ba", 0.6267, 0.4699, 0.8257], ["Ba", 0.9952, 0.988, 0.8379], ["Ba", 0.0159, 0.7039, 0.646], ["O", 0.5126, 0.7282, 0.6693], ["N", 0.0166, 0.3854, 0.904], ["O", 0.8731, 0.9489, 0.6678], ["O", 0.5851, 0.8346, 0.7917], ["N", 0.6865, 0.1384, 0.918], ["N", 0.6217, 0.3478, 0.7169], ["Pr", 0.213, 0.3356, 0.816], ["Pr", 0.779, 0.7585, 0.8867], ["Ba", 0.3486, 0.2667, 0.8809], ["O", 0.2906, 0.3419, 0.6562], ["Pr", 0.6926, 0.3199, 0.759], ["N", 0.6554, 0.4876, 0.5475], ["Pr", 0.1214, 0.7593, 0.7404], ["Ba", 0.207, 0.1084, 0.7643], ["O", 0.333, 0.6069, 0.967], ["O", 0.5551, 0.0601, 0.6673], ["O", 0.7543, 0.73, 0.8432], ["N", 0.1296, 0.8292, 0.5638], ["N", 0.0664, 0.4379, 0.8083], ["Pr", 0.4667, 0.5486, 0.5725], ["Pr", 0.5068, 0.1335, 0.9396], ["O", 0.852, 0.2332, 0.7622], ["O", 0.9489, 0.5603, 0.7593], ["Pr", 0.7788, 0.6447, 0.742], ["O", 0.6327, 0.351, 0.9635], ["O", 0.6134, 0.2263, 0.8439], ["O", 0.9678, 0.8809, 0.7457], ["Pr", 0.6052, 0.0727, 0.8748], ["Pr", 0.0206, 0.9184, 0.6982], ["O", 0.4397, 0.5415, 0.8225], ["Pr", 0.7487, 0.9983, 0.9454], ["N", 0.6149, 0.9188, 0.6211], ["O", 0.2673, 0.7124, 0.9067], ["N", 0.9763, 0.4515, 0.5645], ["Pr", 0.7455, 0.1655, 0.6395], ["Pr", 0.1685, 0.6541, 0.5833], ["Pr", 0.0802, 0.0635, 0.6373], ["O", 0.1232, 0.2654, 0.8579], ["Ba", 0.0918, 0.6808, 0.8076], ["O", 0.2918, 0.1674, 0.8313], ["O", 0.1608, 0.8742, 0.9635], ["O", 0.9127, 0.3688, 0.6631], ["Pr", 0.7919, 0.4624, 0.6865], ["Pr", 0.2721, 0.0684, 0.573], ["Pr", 0.0869, 0.9839, 0.9299], ["O", 0.1547, 0.199, 0.9129], ["O", 0.2609, 0.3738, 0.7711], ["O", 0.6788, 0.7887, 0.5587], ["Ba", 0.8241, 0.9858, 0.7669], ["N", 0.9553, 0.6838, 0.7023], ["N", 0.9265, 0.8467, 0.6162], ["O", 0.0314, 0.5334, 0.962], ["O", 0.8623, 0.9502, 0.9142], ["O", 0.1579, 0.9489, 0.6623], ["O", 0.6528, 0.5227, 0.6613], ["O", 0.3379, 0.3364, 0.9786], ["O", 0.2465, 0.9052, 0.7791], ["Pr", 0.2534, 0.7386, 0.9478], ["O", 0.0288, 0.0365, 0.5596], ["O", 0.2859, 0.1676, 0.6098], ["N", 0.6419, 0.5016, 0.7768], ["O", 0.0017, 0.803, 0.8958], ["Ba", 0.652, 0.9069, 0.703], ["O", 0.9957, 0.0508, 0.9641], ["Pr", 0.9539, 0.1703, 0.8892], ["Pr", 0.224, 0.8529, 0.8836], ["Ba", 0.1975, 0.5246, 0.8717], ["Pr", 0.4204, 0.835, 0.6467], ["O", 0.5439, 0.5581, 0.6111], ["Ba", 0.5366, 0.5481, 0.9465], ["Pr", 0.8986, 0.8059, 0.5756], ["O", 0.5549, 0.1299, 0.7852], ["O", 0.2609, 0.6719, 0.7556], ["Pr", 0.4804, 0.3585, 0.6326], ["O", 0.663, 0.2809, 0.6147], ["O", 0.4862, 0.0651, 0.56], ["N", 0.6037, 0.698, 0.7342], ["Ba", 0.8467, 0.4367, 0.9254], ["Pr", 0.5859, 0.9237, 0.578], ["N", 0.304, 0.814, 0.8389], ["Pr", 0.4512, 0.1157, 0.7019], ["Pr", 0.7004, 0.764, 0.64], ["N", 0.7592, 0.0094, 0.8561], ["O", 0.0103, 0.1042, 0.7995]]}, "definitions": "The barrier for holes is the channel's valence edge less the insulator's, and that for electrons is the insulator's conduction edge less the channel's. By our own rule, the glass's valence edge passes over one filled level for every 20 anions, which in oxides usually puts it 0.2 to 0.7 eV under the highest, and with nitrogen can put it further. Its conduction edge passes over up to as many empty levels that are spread over fewer than ten atoms.", "run_times": ["r²SCAN and HSE06 on the channel's crystal in our DFT code (4 atoms): 11 s on 16 vCPUs (Intel Xeon).", "melt, quench and vibrations of the glass with PET-MAD, 6 runs (87 atoms): 2,075 to 2,627 s each on 4 vCPUs (AMD EPYC).", "r²SCAN relaxation of the glass in our DFT code, 6 runs (87 atoms): 172 to 889 s each on 16 vCPUs (AMD EPYC).", "levels of the glass in our DFT code, once with HSE06 and twice with dielectric-dependent PBE0, 6 runs (87 atoms): 322 to 869 s each on 16 vCPUs (AMD EPYC, Intel Xeon).", "melt and quench of the insulator on the channel with PET-MAD, 10 runs (278 atoms): 1,157 to 2,460 s each on 16 vCPUs (AMD EPYC).", "r²SCAN relaxation of the stack in our DFT code, 10 runs (368 atoms): 766 to 3,175 s each on 16 vCPUs (AMD EPYC, Intel Xeon)."]}